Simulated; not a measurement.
{"formula": "Bi2CuSbO6", "space_group": "P2_1/c", "property": "point defect", "of": {"defect": "Cu on Bi's site"}, "method": {"name": "r²SCAN supercell at one k-point, searched from several starting structures in PBEsol, relaxed in VASP, given its energies by single points in our DFT code, corrected for its size, and set against HSE06's band edges", "program": "VASP 6.6.1 for the supercells' structures, with our DFT code for their energies, our DFT code for the band edges and the permittivity, our DFT code for the search for higher spins, and pydefect 0.10.1 for the correction", "known_error": "This sort of defect wasn't checked systematically, but donors' levels deeper than 0.1 eV were 0.4 eV from measured ones on average, and anion vacancies' 0.6 eV; formation energies were 0.5 eV off for Schottky and Frenkel pairs, nearly all in halides, and a like calculation of neutral oxygen vacancies was 0.8 eV off. All those tests but the oxygen vacancies' had VASP's energies for the supercells, and not our DFT code's. For those energies the cells weren't relaxed again in our DFT code, which would usually change the energies only slightly. A capture's relaxation and emission peak are more sensitive to that."}, "notes": ["Charges from 0 to −4 were calculated, in a supercell of 80 atoms whose images lie 11.1 Å apart. There, at one mean-value k-point, away from Γ, VASP relaxed 19 defect structures with PBEsol, and then, with r²SCAN, the best at each charge that the defect held. A relaxation stops, often at its first step in the second functional, once it is predicted to gain under 4 meV more in the first or 8 meV in the second, and that gain is counted. One that runs out of steps may have up to 50 meV left. The size correction (after Kumagai and Oba) uses a static permittivity of 26 to 196 by axis.", "The remaining notes are on the crystal's structure and ground state.", "r²SCAN binds monovalent Cu in oxides too weakly against divalent Cu and the metal, by about 0.1 eV for each Cu atom in our test against measurement. So it makes Cu₂O unstable against CuO and Cu, though the real one is stable.", "r²SCAN puts Cu's and Ag's filled d levels too high, so such a compound's gap is typically 0.8 to 1.5 eV too narrow, and can close.", "With spin–orbit coupling a gap in r²SCAN is usually too narrow, so it needn't be nearer the real one than the gap without."], "caution": "Some of these results are doubtful; see the notes after them.", "values": {"host_band_gap_eV": 2.88, "stable_charges": null, "transition_levels": [{"charges": "0/-1", "above_valence_band_eV": null, "below_conduction_band_eV": null}, {"charges": "-1/-2", "above_valence_band_eV": 1.52, "below_conduction_band_eV": 1.36}, {"charges": "-2/-4", "above_valence_band_eV": 2.11, "below_conduction_band_eV": 0.77}], "formation_energy_with_fermi_level_at_valence_band_top_eV": {"0": null, "-1": 1.61, "-2": 3.13, "-4": 7.34}, "formation_energy_with_fermi_level_in_mid_gap_eV": 0.18, "growth_for_these_energies": {"favours_the_defect": "most", "chemical_potentials_from_elements_at_0_K_eV": {"Cu": 0.0, "Bi": -0.98}, "in_equilibrium_with": ["the phases into which the crystal would decompose, in its place", "elemental Cu", "solid Bi₂CuO₄ from the Materials Project", "solid CuO from the Materials Project"]}, "opposite_growth": {"chemical_potentials_from_elements_at_0_K_eV": {"Cu": 0.0, "Bi": -0.92}, "in_equilibrium_with": ["the phases into which the crystal would decompose, in its place", "elemental Cu", "solid Bi₂CuO₄ from the Materials Project", "solid BiSbO₄ from the Materials Project", "solid Bi₃SbO₇ from the Materials Project"], "adds_to_formation_energy_eV": 0.07}, "unpaired_electrons": {"0": null, "-1": 1, "-2": 0, "-4": 0}, "capture_of_a_carrier": {"charge_before": -2, "captures": "hole", "zero_phonon_line_eV": 1.52, "relaxation_energy_eV": null, "mean_phonon_energy_meV": null, "huang_rhys_factor": null, "classical_barrier_to_nonradiative_capture_eV": null, "emission_peak_if_radiative_eV": null, "emission_width_at_300_K_eV": null}}, "structure": {"cell": {"a": 5.828, "b": 6.482, "c": 9.003, "beta": 126.53}, "sites": [["Bi", "4e", 0.257, 0.0576, 0.756], ["Cu", "2a", 0, 0, 0], ["Sb", "2d", 0.5, 0, 0.5], ["O", "4e", 0.1549, 0.1194, 0.4582], ["O", "4e", 0.3316, 0.7179, 0.4405], ["O", "4e", 0.362, 0.0478, 0.2347]], "relaxed_in": "r²SCAN", "starting_structure": "a calculated one from the Alexandria database"}, "ground_state": {"method": "r²SCAN", "program": "our DFT code", "energy_above_hull_meV_per_atom": 99, "magnetic_order": "none"}, "notes_on_the_results": {"notes": ["Aligned by the mean electrostatic potential, HSE06's valence-band top lies 0.93 eV below r²SCAN's, and its conduction-band bottom 0.17 eV above r²SCAN's, whose gap is 1.78 eV with the supercell's settings. These values leave out spin–orbit coupling, which narrows the ground state's gap by 0.37 eV. Unless it is said below, a deep level stays put while those edges move, so its depth changes by that edge's shift.", "The formation energies and levels are from single points in our DFT code with r²SCAN, at the same k-point, on the structures that VASP relaxed: the perfect cell's and the defect's at charges of 0, −1, −2, −3 and −4, and also as the trapped hole distorts it. The elements' energies are our DFT code's too, as the chemical potentials are. The structures, the spins, the orbitals that decide which states count and the relaxation that follows a capture are VASP's. So are r²SCAN's own gap and band edges above, and the energy by which the perfect crystal traps a carrier, which therefore compares only roughly with the energies here.", "The level (−2/−4) takes more than one electron at once (negative U), and there the charge −3 lies 0.52 eV higher with its hole self-trapped (and its self-interaction taken out).", "At a charge of −2, it has 3 O at 1.97 to 2.04 Å, where Bi had 6 O at 2.28 to 2.66 Å (of which 3 O are now 3.11 to 3.63 Å away), and lies 1.0 Å off the site. At a charge of −1, with one unpaired electron and 57% of the atoms' spin on one Cu, it has 4 O at 1.94 to 2.05 Å, where Bi had 6 O at 2.28 to 2.66 Å (of which 2 O are now 3.39 to 3.48 Å away), and lies 0.9 Å off the site, and one Cu atom has moved 0.7 Å towards the defect's site. At a charge of 0, it has 4 O at 1.92 to 1.99 Å, where Bi had 6 O at 2.28 to 2.66 Å (of which 2 O are now 3.44 to 3.50 Å away), and lies 1.0 Å off the site, and one Cu atom has moved 0.7 Å towards the defect's site. At a charge of −4, it has 3 O at 2.00 to 2.06 Å, where Bi had 6 O at 2.28 to 2.66 Å (of which 3 O are now 2.95 to 3.54 Å away), and lies 1.0 Å off the site, and one O atom has moved 0.9 Å off its site.", "These energies put the crystal 99 meV per atom above its competing phases of other formulas, so it is taken as level with them, which narrows the chemical potentials' range or fixes them.", "Where a closed shell's last filled and first empty orbitals lay close in energy and were at least partly localised, our DFT code relaxed it in r²SCAN both without spin and as a triplet. For the charge of 0, where they lay 0.06 eV apart, the triplet puts a hole into the valence band, and so isn't counted as a state of the defect; its total energy is 0.38 eV lower than the closed shell's. With the true, wider gap the defect might hold such a triplet, so the spin at 0 is unsure in r²SCAN. No state with opposed spins and no net moment was sought.", "For the charge of 0 the higher spin is passed over only for how its spread carriers are counted. With the true, wider gap the defect might hold them otherwise than in r²SCAN, and that spin might then be the lower. So the energy at a charge of 0 turns on that, and isn't settled. That leaves the list of stable charges and the level (0/−1) unsettled.", "At a charge of −2 the defect can capture a hole from the valence-band top, which frees 1.52 eV. The energy that the atoms then give to phonons is uncertain, since before they move the captured carrier may lie partly in a band, so it isn't given, and nor is what follows from it. Any error in HSE06's gap passes into these energies. Transitions within Cu's own d or f shells weren't calculated. The hole is taken from its band's edge, though by this method it first traps itself in this crystal, by 0.51 eV, which would lower the zero-phonon line by as much.", "Where Cu has a partly filled d or f shell, its levels are less sure, since r²SCAN misplaces such a shell. No run was made at a positive charge, since the search stops where PBEsol shows no level of the defect's own for more holes, so such a state isn't ruled out.", "This method gives each carrier all of its band edge's move from r²SCAN to HSE06, or none of it, though a carrier may really take a part. Carriers that several atoms near the defect share are given none, which may leave the calculated state too low at a charge of 0 and −1. So the energy at a charge of 0 turns on that, and isn't settled. That leaves the same results unsettled.", "These numbers aren't settled, and are only for information. The charges that came out stable are 0, −1, −2 and −4. With the Fermi level at the valence-band top, the formation energy came out at 0.97 eV at a charge of 0. Counted from the valence-band top, the runs put the level (0/−1) at 0.64 eV.", "With the Fermi level at the valence-band top, the formation energy is 5.76 eV at a charge of −3. By these runs that charge is never stable.", "O₂ is taken as no richer than at 1000 K and 1 bar, and all else is at 0 K. With the Fermi level less than 1.31 eV below the conduction-band bottom its energy is below zero, so it would form until it had pushed the Fermi level back. No growth is in equilibrium with so unstable a crystal. Its own atoms' chemical potentials are on average 0.10 eV higher than those that are used, and one element's may be many times that, which would shift the formation energies, but not the levels.", "Each charge's spin was chosen at a k-point that splits degenerate levels, and in PBEsol unless another came close there or a triplet was run as above, so a higher one may be the true one. Only the nearest neighbours are listed, so longer bonds may be left out. In such a compound of Bi, HSE06's gap may be too wide as well as too narrow, and the levels' depths err with it. The edges' error also passes into the formation energies of charged states, and of those with a shallow or localised carrier."]}, "run_times": {"this_property": ["Our DFT code, r²SCAN single point (20 atoms, 36 k-points): 15 s on 4 vCPUs (AMD EPYC).", "Our DFT code, HSE06 single point with band energies (20 atoms, 36 k-points, bands at 4 k-points): 81 s on 16 vCPUs (AMD EPYC).", "Our DFT code, r²SCAN single point with band energies (20 atoms, 80 k-points, bands at 4 k-points): 35 s on 4 vCPUs (Intel Xeon).", "Our DFT code, r²SCAN DFPT Γ-point phonons, permittivity and Born charges with their ground state (20 atoms, 54 k-points, further k-points of its own for the field's response): 2.1 min on 16 vCPUs (Intel Xeon).", "Our DFT code, r²SCAN DFPT Γ-point phonons with their ground state (20 atoms, 224 k-points): 2.3 min on 16 vCPUs (AMD EPYC).", "pydefect, finite-size charge corrections, 26 runs: 2 to 4 s each on 4 vCPUs, summing to 76 s.", "Our DFT code, r²SCAN relaxation of a supercell's atoms, to compare its spins, 2 runs (80 atoms, 1 k-point, 7 steps): 9.1 min and 19 min (spin-polarised) on 4 vCPUs (Intel Xeon).", "Our DFT code, r²SCAN single point, 7 runs (80 atoms, 1 k-point): from 26 s to 91 s (charged cell) on 4 vCPUs (Intel Xeon), summing to 5.2 min.", "Our DFT code, r²SCAN single point with band energies (20 atoms, 80 k-points, bands at 14 k-points): 51 s on 4 vCPUs (Intel Xeon).", "Its runs, timed or not, include those on the perfect crystal, and any on an element, but not those behind its hull of competing phases."]}}